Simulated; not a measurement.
{"formula": "Ag3SbCl8", "space_group": "C222", "property": "Mössbauer parameters", "of": {"nucleus": "121Sb"}, "method": {"name": "r²SCAN+rVV10", "program": "dft", "known_error": "In our tests its isomer shifts missed 16 measured ones by 0.5 mm/s on average, and its quadrupole couplings missed 83 measured ones of various elements, three of them Sb's, by 10% in the median."}, "notes": ["The parameters are for atoms at rest. Velocities are for the γ ray of 37.13 keV. The coupling is eQVzz, for the ground level's tabulated quadrupole moment Q of −543 mb (Stone, IAEA, INDC(NDS)-0833, 2021).", "The isomer shift is against InSb, from the density at the nucleus by a straight line that is fitted to the measured shifts of 16 sites. In our tests that line put InSb itself at +0.47 mm/s, and not at zero. How well it ranks similar crystals hasn't been tested.", "Spin–orbit coupling is left out, which can move the gradients at and beside Sb. In our tests it moved some heavy elements' by next to nothing, and Bi's in Bi₂Se₃ by over half.", "The remaining notes are on the crystal's structure and ground state.", "r²SCAN+rVV10 puts Cu's and Ag's filled d levels too high, so such a compound's gap is typically 1 to 2 eV too narrow, and can close."], "values": {"sites": {"Sb": {"isomer_shift_mm_per_s": 3.89, "quadrupole_coupling_mm_per_s": 2.48, "Vzz_1e21_V_per_m2": -5.66, "asymmetry": 0.05, "Vzz_axis": "along b (towards a neighbouring Cl)"}}}, "structure": {"cell": {"a": 7.74, "b": 9.469, "c": 8.603}, "sites": [["Ag", "2a", 0, 0, 0], ["Ag", "4k", 0.25, 0.25, 0.8026], ["Sb", "2d", 0, 0, 0.5], ["Cl", "4g", 0, 0.2587, 0], ["Cl", "4h", 0, 0.2503, 0.5], ["Cl", "8l", 0.2222, -0.008, 0.698]], "relaxed_in": "r²SCAN+rVV10", "starting_structure": "a calculated one from the Alexandria database"}, "ground_state": {"method": "r²SCAN+rVV10", "program": "dft", "energy_above_hull_meV_per_atom": 64, "magnetic_order": "none"}, "notes_on_the_results": {"notes": ["By Löwdin's projections, Sb's valence shell holds 1.31 s and 2.17 p electrons, of which the p orbital along the axis of Vzz holds 0.73 electrons, and the two across it 0.72 each on average. These counts move charge from anions to cations, so they compare only between sites with like neighbours, and to about 0.03 electron. In our tests an imbalance of under 0.2 electron followed the gradient poorly. In a few test crystals an s electron was worth about −19 mm/s of shift, and a p electron +1."]}, "run_times": {"this_property": ["r²SCAN+rVV10 single point with electric field gradients (12 atoms, 128 k-points): 27 s on 4 vCPUs (Intel Xeon).", "r²SCAN+rVV10 single point (12 atoms, 128 k-points): 55 s on 4 vCPUs (Intel Xeon).", "Together these used 5.5 vCPU-minutes."]}}